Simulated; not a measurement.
{"formula": "Sr3TiO5", "space_group": "I4/mcm", "property": "refractive index and optical absorption", "method": {"name": "r²SCAN by independent particles, moved to HSE06's gap, without excitons, local fields, phonons or spin–orbit coupling", "program": "dft", "known_error": "In our tests on 54 crystals with direct gaps over 1.2 eV, it missed the refractive index measured below the gap by 3% on average, while Abbe numbers were about a quarter too high, and absorption near the edge was often only half the measured."}, "notes": ["The onsets share the error of HSE06's gap. In our tests on 35 oxides of early transition metals to which it gave over 4 eV, HSE06's gap was always wider than the measured one, mostly an edge of absorption, by 1.0 eV on average.", "Coordinates of k are in the reciprocal axes of the conventional cell.", "The remaining notes are on the crystal's structure and ground state.", "In a wide-gap oxide of Ti, V, Nb, Ta, Mo or W, the gap in r²SCAN is typically 0 to 15% below the measured edge of absorption, by our tests."], "structure": {"cell": {"a": 6.897, "c": 11.448}, "sites": [["Sr", "4a", 0, 0, 0.25], ["Sr", "8h", 0.1791, 0.6791, 0], ["Ti", "4b", 0, 0.5, 0.25], ["O", "4c", 0, 0, 0], ["O", "16l", 0.1453, 0.6453, 0.3474]], "relaxed_in": "r²SCAN", "starting_structure": "a calculated one from the Alexandria database"}, "values": {"refractive_index_at_long_wavelengths": 1.89, "electronic_permittivity": 3.58, "refractive_index_at_589_nm": 1.93, "refractive_index_at_589_nm_by_polarisation": {"across c": 1.91, "along c": 1.95}, "birefringence_at_long_wavelengths": 0.037, "birefringence_at_589_nm": 0.041, "abbe_number": 38, "onset_of_direct_absorption_at_1_per_μm_eV": 4.91, "onset_above_band_gap_eV": 0.31, "onset_of_direct_absorption_at_10_per_μm_eV": 5.26, "direct_absorption_at_589_nm_per_μm": 0, "efficiency_of_an_ideal_solar_cell_0.5_μm_thick_by_direct_absorption_percent": 0.0}, "ground_state": {"method": "r²SCAN", "program": "dft", "energy_above_hull_meV_per_atom": 64, "magnetic_order": "none"}, "notes_on_the_results": {"notes": ["Every transition is moved up by 1.11 eV, which makes the least direct gap 4.60 eV, as in HSE06. That is also its band gap.", "The transition across r²SCAN's least direct gap, at the zone-boundary point k = (0.5, 0.5, 0), is forbidden or nearly so: its Kane energy 2|p|²/m is under 0.01 eV. The first transition at that point whose mean Kane energy is 1 eV or more lies 2.98 eV higher.", "Direct absorption that is under 1 per μm, but can still matter in a thick piece, begins at the least direct gap of 4.60 eV.", "Some polarisation reaches 1 per μm at 4.88 eV, and at 5.00 eV all of them do, a spread of 0.13 eV. By axis, it is first reached at 4.88 eV across c and 5.00 eV along c.", "Up to 12 eV, the mean ε₂, smoothed, has peaks of 1.3 at 5.7 eV, 4.4 at 7.4 eV, 7.4 at 8.8 eV and 4.6 at 10.8 eV."]}, "run_times": {"this_property": ["HSE06 single point with band energies (18 atoms, 3×3×3 k-mesh, bands at 2 k-points): 12 s on 16 vCPUs (AMD EPYC).", "r²SCAN single point with independent-particle optics, 2 runs (18 atoms, 75 k-points): 13 s (1 k-point for the optics, 70 empty bands) and 4.1 min (98 empty bands) on 4 vCPUs (AMD EPYC).", "Together these used 20 vCPU-minutes."]}}